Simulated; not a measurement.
{"molecule": "[CuBr]2", "what": "How copper monobromide dimer ionises, takes up an electron and breaks into ions, in the gas", "formula": "Br2Cu2", "about": "Each species is calculated as one molecule in vacuum, in its lowest form found. Molecules are chosen to fill series, and some have never been made.", "series": ["The ions of the dimer of CuX, in the gas", "Ions by the loss of a monomer from the dimer of CuX, in the gas"], "method": {"program": "PySCF 2.15.1, with density fitting. Our own code converges most of its orbitals, by direct minimisation, moves the atoms, and does some of its sums in a faster order.", "structures": "Relaxed in ωB97X-D3(BJ) and def2-TZVP (def2-SVP on C and H past 12 atoms), with core potentials beyond Kr, and with diffuse s and p functions for an anion. Differences of its forces gave the harmonic vibrations. Hirshfeld's charges and spins rest on spherical, spin-restricted Hartree–Fock atoms in their ground configurations, with fractional fillings.", "search": "A neutral's shapes, conformers and spins were searched with the learned potential OrbMol-v2, and then with DFT. Each ion was relaxed in its likely spins, first in def2-SVP, from the neutral's structure, from forms that the potential proposed and, with up to 8 atoms, from stretched and bent ones. It's the lowest form that any start reached, even if its bonds changed. Other isomers weren't searched for, and may lie lower. For [(CuBr)2]⁻, a low form with other bonds that the search had passed over was then tried in ωB97M-V. Whatever its spin, such a further form is given only if, with the shared terms, it's over 0.05 eV below the first in ωB97M-V, and below it in another functional too.", "energies": "Differences of single points on those structures, with all electrons and scalar relativity (X2C), in x2c-TZVPPall with diffuse s, p and d functions (on H, x2c-TZVPall with a diffuse s). Each electronic state is the lowest found in ωB97X-D3(BJ), and the other methods start from it. Open shells are unrestricted, and so is a singlet where that was found to lower it. The main method is ωB97M-V, whose VV10 term is added after convergence, and B2GP-PLYP is a double hybrid. Each species has the spin that is lowest in ωB97M-V, unless all three other functionals put another lower. PBE0, and r²SCAN more so, tend to spread a hole or an extra electron too widely, which makes such ions too stable. An anion counts only if it holds its electron, in ωB97M-V and at its own structure, since the energy of one that doesn't depends on the basis.", "CCSD(T)": "On BHandHLYP's determinant of the same state, in x2c-QZVPPall with diffuse s to f functions (on H, x2c-TZVPPall with diffuse s and p). The empty orbitals are cut to the natural ones with fillings over about 10⁻⁴, and MP2 adds the rest. The valence is correlated, with the outer core of groups 1 to 12 and the filled d shell of groups 13 and 14. It isn't extrapolated to a complete basis.", "shared_terms": "Every method's value includes the same spin–orbit shift, from two-component X2C with Boettger's screening, in a split-valence basis, with 30% exact and 70% non-collinear Slater exchange, whose spin part is scaled where a transition metal's spin would otherwise change. In tests that scaling itself lowered a state by up to 0.14 eV (2% of an ionisation energy), and which states had it isn't recorded. The shift can also miss much of a degenerate level's lowering, which matters most in small radicals of heavy metals. Adiabatic values and thresholds are for 0 K, with the same unscaled zero-point energies. Vertical ones have none. An affinity is positive where the anion lies below the neutral.", "neutrals_whose_search_was_refined_in_PBE0-D3(BJ)_in_dft": ["[CuBr]2", "CuBr"]}, "checks_against_measurements": ["On 24 measured vertical ionisation energies of transition metals' compounds (d⁰ and d¹⁰ halides and oxides, metallocenes and two carbonyls), ωB97M-V is off by a mean of 0.22 eV (2.3%), which passes the limit of 5% that was set beforehand, as do its trends. Its mean signed error is -0.7%, and its largest is 0.64 eV. Its differences between related molecules are 32% off, and 27 of the 30 that are clearly not zero have the right sign. The other methods' mean errors are PBE0-D3(BJ) 3.5% on 24, r²SCAN-D4 4.2% on 24, B2GP-PLYP-D3(BJ) 4.2% on 24, CCSD(T) 1.6% on 16.", "On 23 measured adiabatic ionisation energies of transition metals' compounds (small oxides, carbonyls, Cp compounds and three monofluorides), ωB97M-V is off by a mean of 0.22 eV (2.9%), which passes the limit of 5% that was set beforehand, as do its trends. It had no case like this one, so this counts as unchecked.", "On 36 measured adiabatic electron affinities of transition metals' compounds (mostly oxides and carbonyls, with only two halides), ωB97M-V is off by a mean of 0.20 eV (9.8%), which passes the limit of 12% that was set beforehand, as do its trends. It had no case like this one, so this counts as unchecked.", "On 14 measured vertical detachment energies (two thirds of them of metal halides' closed-shell anions), ωB97M-V is off by a mean of 0.13 eV (2.7%), but that is too few to judge. It gave no value for 1 more. Its mean signed error is -2.0%, and its largest is 0.22 eV. Its differences between related molecules are 17% off, and 5 of the 5 that are clearly not zero have the right sign. The other methods' mean errors are PBE0-D3(BJ) 11.1% on 14, r²SCAN-D4 15.0% on 14, B2GP-PLYP-D3(BJ) 5.4% on 14, CCSD(T) 1.2% on 14.", "On 16 measured thresholds of dissociative ionisation (of halomethanes, three hydrides and three carbonyls), ωB97M-V is off by a mean of 0.25 eV (2.1%), which passes the limit of 3% that was set beforehand, as do its trends. It had no case like this one, so this counts as unchecked.", "Vertical affinities and the other thresholds have no check of their own."], "check_of_the_search": "120 of these molecules, of up to 25 atoms, were drawn at random and calculated again from other starts, with twice the search. Of 63 main-group ones, 59 kept their ionisation energies and adiabatic affinity within 0.05 eV (about 0.5% of an ionisation energy), and in 1 a value changed by over 0.2 eV or only one search found the ion. Of 57 with a transition metal, 54 kept their ionisation energies and adiabatic affinity within 0.05 eV (about 0.5% of an ionisation energy), and in none a value changed by over 0.2 eV or only one search found the ion.", "check_in_a_second_code": "Psi4 1.11 repeated ωB97M-V's single points for 56 small molecules drawn at random, from its own first guess and with no search for the electronic state. Of 99 adiabatic ionisation energies and affinities, 88 agree within 0.02 eV (about 0.2% of an ionisation energy, or 1% of an affinity), and 9 differ by over 0.1 eV. In 8 of those Psi4's total energies are the higher, as they would be if it stopped in a higher state. The median difference is 0.3 meV. ", "ionisation": {"vertical_ionisation_energy": {"eV": {"ωB97M-V": 9.16, "PBE0-D3(BJ)": 8.89, "r²SCAN-D4": 8.53, "B2GP-PLYP-D3(BJ)": 8.99, "CCSD(T)": 9.24}, "agreement": "They agree on its sign, and span 0.71 eV (8% of ωB97M-V's).", "of_which_eV": {"spin–orbit": -0.02}}, "adiabatic_ionisation_energy": {"eV": {"ωB97M-V": 8.91, "PBE0-D3(BJ)": 8.62, "r²SCAN-D4": 8.3, "B2GP-PLYP-D3(BJ)": 8.74, "CCSD(T)": 9.02}, "agreement": "They agree on its sign, and span 0.72 eV (8% of ωB97M-V's).", "of_which_eV": {"zero-point": 0.0, "spin–orbit": -0.01}}, "the_ion's_relaxation_from_the_neutral's_structure_in_ωB97M-V_eV": -0.27, "the_orbital_that_is_emptied_in_ωB97M-V": {"percent_on": {"Br 4p": 49, "Cu 3d": 48}, "rms_radius_Å": 2.0, "without_that_electron_it_is_a": "doublet"}}, "attachment": {"vertical_electron_affinity": {"eV": {"ωB97M-V": 0.5, "PBE0-D3(BJ)": 0.82, "r²SCAN-D4": 1.03, "B2GP-PLYP-D3(BJ)": 0.7, "CCSD(T)": 0.75}, "agreement": "They agree on its sign, and span 0.53 eV (106% of ωB97M-V's).", "of_which_eV": {"spin–orbit": 0.0}}, "adiabatic_electron_affinity": {"the_ion_is": "rearranged", "eV": {"ωB97M-V": 1.44, "PBE0-D3(BJ)": 1.59, "r²SCAN-D4": 1.82, "B2GP-PLYP-D3(BJ)": 1.53, "CCSD(T)": 1.6}, "agreement": "They agree on its sign, and span 0.38 eV (26% of ωB97M-V's).", "of_which_eV": {"zero-point": 0.01, "spin–orbit": 0.0}}, "anion's_vertical_detachment_energy": {"the_ion_is": "rearranged", "eV": {"ωB97M-V": 2.27, "PBE0-D3(BJ)": 2.36, "r²SCAN-D4": 2.5, "B2GP-PLYP-D3(BJ)": 2.3, "CCSD(T)": 2.34}, "agreement": "They agree on its sign, and span 0.23 eV (10% of ωB97M-V's).", "of_which_eV": {"spin–orbit": 0.0}}, "the_ion's_relaxation_from_the_neutral's_structure_in_ωB97M-V_eV": -0.93, "the_extra_electron's_orbital_in_the_relaxed_anion_in_ωB97M-V": {"percent_on": {"Cu 4s": 76, "Br 4p": 11, "Cu 3d": 4, "beyond the free atoms' filled and partly filled shells": 6}, "rms_radius_Å": 2.2, "without_that_electron_it_is_a": "singlet"}, "notes": ["[(CuBr)2]⁻ has 1 bridging ligand, where the neutral has 2.", "A spectrum is unlikely to show the adiabatic value, since that form is so unlike the neutral, and a barrier may lie between them.", "In the search's def2-SVP, the lowest form with the neutral's bonds is a doublet 0.2 eV higher, which may not be a minimum."]}, "breaking": {"a_threshold_is": "The least energy that an electron has to bring, for two parts at rest in their lowest forms. An ion can appear later than that, since no barrier or rate of breaking is calculated, and attachment happens only at the molecule's resonances, which aren't calculated either. A negative threshold means that the step gives out energy. To break a bond into neutrals or an ion pair, an electron usually has to excite the molecule first, which can take several eV more than the energy given. Only the breaks that are listed were calculated, and another, such as one within a ligand or the loss of H2 or HX, may need less.", "breaks": [{"parts": [{"species": "CuBr", "name": "copper monobromide", "spins": {"CuBr": "singlet", "CuBr⁺": "doublet", "CuBr⁻": "doublet"}, "in_ωB97M-V_eV": {"adiabatic ionisation energy": 9.48, "adiabatic electron affinity": 1.31}}], "thresholds": [{"bond dissociation energy at 0 K": "[CuBr]2 → CuBr + CuBr", "eV": {"ωB97M-V": 2.26, "PBE0-D3(BJ)": 2.29, "r²SCAN-D4": 2.47, "B2GP-PLYP-D3(BJ)": 2.36, "CCSD(T)": 2.44}, "agreement": "They agree on its sign, and span 0.21 eV (9% of ωB97M-V's).", "of_which_eV": {"zero-point": -0.03, "spin–orbit": 0.0}}, {"dissociative ionisation": "e⁻ + [CuBr]2 → CuBr⁺ + CuBr + 2 e⁻", "eV": {"ωB97M-V": 11.73, "PBE0-D3(BJ)": 11.76, "r²SCAN-D4": 11.87, "B2GP-PLYP-D3(BJ)": 11.91, "CCSD(T)": 12.0}, "agreement": "They agree on its sign, and span 0.27 eV (2% of ωB97M-V's).", "of_which_eV": {"zero-point": -0.03, "spin–orbit": -0.15}, "dissociation_energy_of_[(CuBr)2]⁺_into_these_in_ωB97M-V_eV": 2.83}, {"dissociative attachment": "e⁻ + [CuBr]2 → CuBr⁻ + CuBr", "eV": {"ωB97M-V": 0.95, "PBE0-D3(BJ)": 0.87, "r²SCAN-D4": 0.89, "B2GP-PLYP-D3(BJ)": 1.01, "CCSD(T)": 1.07}, "agreement": "They agree on its sign, and span 0.20 eV (21% of ωB97M-V's).", "of_which_eV": {"zero-point": -0.03, "spin–orbit": 0.0}, "dissociation_energy_of_[(CuBr)2]⁻_into_these_in_ωB97M-V_eV": 2.39}, {"ion pair": "e⁻ + [CuBr]2 → CuBr⁺ + CuBr⁻ + e⁻", "eV": {"ωB97M-V": 10.42, "PBE0-D3(BJ)": 10.34, "r²SCAN-D4": 10.28, "B2GP-PLYP-D3(BJ)": 10.56, "CCSD(T)": 10.63}, "agreement": "They agree on its sign, and span 0.35 eV (3% of ωB97M-V's).", "of_which_eV": {"zero-point": -0.04, "spin–orbit": -0.15}}]}]}, "structures": [{"species": "[CuBr]2", "spin": "singlet", "in_ωB97X-D3(BJ)": {"parts": [{"part": "Cu", "count": 1, "Hirshfeld_charge_e": 0.3}, {"part": "Cu", "count": 1, "distances_Å": {"Cu–Cu": 2.422}, "Hirshfeld_charge_e": 0.3}, {"part": "Br", "count": 2, "distances_Å": {"Cu–Br": [2.376, 2.376]}, "Hirshfeld_charge_e": -0.3}], "zero_point_energy_eV": 0.065, "harmonic_wavenumbers_cm⁻¹": "68 136 149 189 252 259", "atoms_Å": "Cu 0.000 0.000 0.000; Br -1.240 1.356 -1.506; Cu -1.738 -0.964 -1.384; Br -0.499 -2.319 0.123"}}, {"species": "[(CuBr)2]⁺", "spin": "doublet", "⟨S²⟩_in_ωB97M-V": 0.76, "starts_relaxed": {"by the learned potential": 14, "by DFT": 6}, "in_ωB97X-D3(BJ)": {"parts": [{"part": "Cu", "count": 1, "Hirshfeld_charge_e": 0.56, "Hirshfeld_spin": 0.27}, {"part": "Cu", "count": 1, "distances_Å": {"Cu–Cu": 2.723}, "Hirshfeld_charge_e": 0.56, "Hirshfeld_spin": 0.27}, {"part": "Br", "count": 2, "distances_Å": {"Cu–Br": [2.314, 2.315]}, "Hirshfeld_charge_e": -0.06, "Hirshfeld_spin": 0.23}], "zero_point_energy_eV": 0.068, "harmonic_wavenumbers_cm⁻¹": "43 115 172 222 264 280", "atoms_Å": "Cu 0.000 0.000 0.000; Br -2.166 0.054 -0.814; Cu -0.758 0.819 -2.484; Br 1.408 0.767 -1.669"}}, {"species": "[(CuBr)2]⁻", "spin": "doublet", "⟨S²⟩_in_ωB97M-V": 0.75, "starts_relaxed": {"by the learned potential": 14, "by DFT": 6}, "in_ωB97X-D3(BJ)": {"parts": [{"part": "Cu", "count": 1, "Hirshfeld_charge_e": -0.22, "Hirshfeld_spin": 0.83}, {"part": "Cu", "count": 1, "distances_Å": {"Cu–Cu": 2.624}, "Hirshfeld_charge_e": 0.12, "Hirshfeld_spin": 0.07}, {"part": "Br", "count": 1, "distances_Å": {"Cu–Br": [2.317, 2.45]}, "Hirshfeld_charge_e": -0.38, "Hirshfeld_spin": 0.09}, {"part": "Br", "count": 1, "distances_Å": {"Cu–Br": [2.272, 4.445]}, "Hirshfeld_charge_e": -0.52, "Hirshfeld_spin": 0.01}], "zero_point_energy_eV": 0.054, "harmonic_wavenumbers_cm⁻¹": "50 76 98 146 187 314", "atoms_Å": "Cu 0.000 0.000 0.000; Br -0.876 0.465 -2.240; Cu -0.992 -1.775 -1.660; Br -1.256 -4.019 -1.425"}}], "run_times": ["ωB97X-D3(BJ) relaxations of a neutral species, with its vibrations, and its single points in four functionals and with spin–orbit coupling, and its ions at that structure, its Hartree–Fock orbitals and its dipole in small fields, in PySCF, 2 runs (2 to 4 atoms): 162 to 572 s each on 4 vCPUs (AMD EPYC).", "CCSD(T) in a quadruple-zeta basis, in PySCF, 6 runs (4 atoms): 421 to 3,134 s each on 32 vCPUs (AMD EPYC, Intel Xeon).", "search over the ions' shapes, conformers and spins, with the learned potential OrbMol-v2 (4 atoms): 22 s on 4 vCPUs (AMD EPYC).", "ωB97X-D3(BJ) relaxations of a cation, with its vibrations, and its single points in four functionals and with spin–orbit coupling, in PySCF, 2 runs (2 to 4 atoms): 164 to 995 s each on 4 vCPUs (Intel Xeon).", "ωB97X-D3(BJ) relaxations of an anion, with its vibrations, and its single points in four functionals and with spin–orbit coupling, in PySCF, 3 runs (2 to 4 atoms): 145 to 1,878 s each on 4 vCPUs (AMD EPYC, Intel Xeon).", "CCSD(T) in a quadruple-zeta basis, in PySCF, 3 runs (2 atoms): 117 to 195 s each on 8 vCPUs (AMD EPYC)."]}